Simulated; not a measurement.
{"formula": "Zn2GeSiN4", "space_group": "P2_1", "property": "point defect", "of": {"defect": "Al on Si's site"}, "method": {"name": "r²SCAN supercell at one k-point, searched from several starting structures in PBEsol, corrected for its size, and set against HSE06's band edges", "program": "VASP 6.6.1, with our DFT code for the band edges and the permittivity, and pydefect 0.10.1 for the correction", "known_error": "Twenty-four acceptors' levels were 0.26 eV from measured ones on average, and mostly too deep, and localised holes were up to 0.8 eV too deep; formation energies were 0.5 eV off for Schottky and Frenkel pairs, nearly all in halides, and a like calculation of neutral oxygen vacancies was 0.8 eV off."}, "notes": ["Charges from +1 to −1 were calculated, in a supercell of 64 atoms whose images lie 9.7 Å apart. There, at one mean-value k-point, away from Γ, VASP relaxed eight defect structures with PBEsol, and then, with r²SCAN, the best at each charge that the defect held. A relaxation stops, often at its first step in the second functional, once it is predicted to gain under 4 meV more in the first or 8 meV in the second, and that gain is counted. One that runs out of steps may have up to 50 meV left. The size correction (after Kumagai and Oba) uses a static permittivity of 9.3 to 10.1 by axis.", "The remaining notes are on the crystal's structure and ground state.", "The gap in r²SCAN is typically 20 to 30% too narrow, by our tests."], "caution": "Some of these results are doubtful; see the notes after them.", "values": {"host_band_gap_eV": 4.16, "stable_charges": [0, -1], "further_charges_may_be_stable": true, "transition_levels": [{"charges": "0/-1", "above_valence_band_eV": 0.69, "below_conduction_band_eV": 3.47}], "formation_energy_with_fermi_level_at_valence_band_top_eV": {"0": 2.29, "-1": 2.98}, "formation_energy_with_fermi_level_in_mid_gap_eV": 0.9, "growth_for_these_energies": {"chemical_potentials_from_elements_at_0_K_eV": {"Al": -2.59, "Si": -2.52}, "in_equilibrium_with": ["the phases into which the crystal would decompose, in its place", "elemental Ge", "elemental Zn", "solid ZnGeN₂ from the Materials Project", "solid ZnSiN₂ from the Materials Project", "solid AlN from the Materials Project"]}, "unpaired_electrons": {"0": 1, "-1": 0}}, "structure": {"cell": {"a": 5.343, "b": 5.098, "c": 6.342, "beta": 90.25}, "sites": [["Zn", "2a", 0.0787, 0, 0.3721], ["Zn", "2a", 0.4106, 0.5009, 0.8788], ["Ge", "2a", 0.4245, 0.503, 0.3704], ["Si", "2a", 0.0742, -0.0011, 0.8786], ["N", "2a", 0.0573, 0.3423, 0.9035], ["N", "2a", 0.091, 0.4007, 0.3482], ["N", "2a", 0.3864, 0.8991, 0.8603], ["N", "2a", 0.4361, 0.8653, 0.3879]], "relaxed_in": "r²SCAN", "starting_structure": "a calculated one from the Materials Project"}, "ground_state": {"method": "r²SCAN", "program": "our DFT code", "energy_above_hull_meV_per_atom": 6, "magnetic_order": "none"}, "notes_on_the_results": {"notes": ["Aligned by the mean electrostatic potential, HSE06's valence-band top lies 0.68 eV below r²SCAN's, and its conduction-band bottom 0.26 eV above r²SCAN's, whose gap is 3.22 eV with the supercell's settings. Unless it is said below, a deep level stays put while those edges move, so its depth changes by that edge's shift.", "At the level (0/−1) the hole is localised on a single N (one with 1 Al, 1 Si and 2 Zn neighbours), though it is at the point of spreading. Its energy is taken from the orbital that it empties, in the distorted cell with that orbital filled, since r²SCAN would spread it out, and moves with the valence-band top from r²SCAN to HSE06. In our tests holes that spread this far over their neighbours came out 0.2 to 0.3 eV too deep in a cell of the usual size. It isn't known whether the defect can turn positive, since no starting structure put a second hole into the first one's distortion.", "At a charge of −1, it has 4 N at 1.85 Å, where Si had 4 N at 1.75 Å. At a charge of 0 the defect has the localised hole. 42% of its orbital is on one N, with 16% in all on two Zn nearby. The N's bond to Si, of 1.72 Å, lengthens by 0.04 Å, its bond to Al, of 1.85 Å, lengthens by 0.06 Å, and its 2 bonds to Zn, of 2.00 Å, lengthen by between 0.04 and 0.18 Å.", "By these energies the crystal can't form from N₂ at 1000 K and 1 bar (−1.03 eV for N), so, of the growths that its competing phases allow, the one that needs the least of that gas is taken, whether or not it is the best. These energies put the crystal 6 meV per atom above its competing phases of other formulas, which is within the functional's error, so it is taken as level with them, which narrows the chemical potentials' range or fixes them.", "The following capture's numbers are only for information, and aren't settled, since the carrier is loosely trapped, and in GaN such a one's emission came out 0.8 eV too low. At a charge of 0 the defect can capture an electron from the conduction-band bottom, which frees 3.47 eV. The atoms then move, by 1.4 amu^½ Å in mass-weighted distance, and give 0.62 eV to phonons, so the emission peaks at 2.85 eV. Of that relaxation, 0.20 eV is the correction for the cell's size, mostly for the ions' polarisation beyond it. The motion and its forces are only those within the cell. By the forces that set off that motion, the phonons' mean energy is 68 meV, and so the Huang–Rhys factor is 9.0. That makes the band 0.48 eV wide at half its height in the cold, and 0.52 eV at 300 K. The two states' parabolas cross 3.3 eV up, which is the classical barrier to capture without light. Any error in HSE06's gap passes into these energies.", "With the Fermi level at the valence-band top, the formation energy is 3.39 eV at a charge of +1. By these runs that charge is never stable, and in a larger cell the defect may not keep it.", "With the Fermi level less than 1.18 eV below the conduction-band bottom its energy is below zero, so it would form until it had pushed the Fermi level back.", "Only the nearest neighbours are listed, so longer bonds may be left out. HSE06 often makes so wide a gap too narrow, by a few tenths of an eV or, in the widest, by over 2 eV, so levels may lie further from one edge or both than is given, and one just inside the true gap may be missed. The edges' error also passes into the formation energies of charged states, and of those with a shallow or localised carrier."]}, "run_times": {"this_property": ["Our DFT code, r²SCAN single point (16 atoms, 54 k-points): 17 s on 4 vCPUs (Intel Xeon Platinum 8259CL).", "Our DFT code, HSE06 single point with band energies (16 atoms, 36 k-points, bands at 3 k-points): 67 s on 16 vCPUs (Intel Xeon).", "Our DFT code, r²SCAN single point with band energies (16 atoms, 108 k-points, bands at 4 k-points): 25 s on 4 vCPUs (Intel Xeon 6975P-C).", "Our DFT code, r²SCAN DFPT Γ-point phonons, permittivity and Born charges with their ground state (16 atoms, 54 k-points, further k-points of its own for the field's response): 1.7 min on 4 vCPUs (Intel Xeon 6975P-C).", "pydefect, finite-size charge corrections, 10 runs: 1 to 2 s each on 4 vCPUs, summing to 19 s.", "Its runs, timed or not, include those on the perfect crystal, and any on an element, but not those behind its hull of competing phases."]}}